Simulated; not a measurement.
{"series": "Guests making the same hops into vacancies of amorphous Ru₅₀Ti₅₀, in which only the guest changes", "guest": "W", "host": "amorphous Ru₅₀Ti₅₀", "what": "One W atom on a site of Ru or Ti, hopping into a vacancy of that site's element beside it. A real glass needn't diffuse by vacancies, which can close up, above all when it's warm.", "method": "Plane-wave PAW DFT in our DFT code, in neutral cells at the host's own lattice, with a Gaussian smearing of 0.1 eV and no vibrational terms. r²SCAN relaxed the atoms to about 0.025 eV/Å, and ran climbing-image elastic bands to 0.06, at the one k-point (¼, ¼, ¼) and without the program's default test that a top has only one unstable direction. Its energies are single points with a search for lower electronic states, on a shifted 2×2×2 mesh, with a smooth cutoff centred on 510 eV, and are extrapolated to no smearing. PBEsol and RPBE have the same structures, scaled to the host's volume in that functional, with no relaxation or search of their own, so a very low barrier can come out negative. They start from r²SCAN's state, or for a foreign guest from V to Ni afresh, with a moment on it.", "search": "The learned potential PET-MAD-S 1.6 tried 24 random vacancies, each with up to three of its nearest like atoms. 20 stayed open at both ends of a hop with a barrier, and each took its easiest such hop. r²SCAN ran 12 of them for the host's own atom, and these are among those that it confirmed. So they aren't a fair sample of all its sites, and probably favour that atom over a guest. A guest starts from that atom's band. The potential also relaxed three bowed paths for it, and r²SCAN ran the lowest that went another way, if that was about as low. Other neighbours' hops, and the vacancy's way back round the guest, weren't tried.", "definitions": "The substitution energy is that of exchanging a host atom for the guest, with both elements as reservoirs. It and the binding count from any lower state to which the host relaxed once its atom was put back (host_settled_by_eV). A vacancy's formation energy is against its own element too. The binding is positive where the guest makes the vacancy cheaper to form. The barrier is the path's top over its start. The activation over the host's own atom is the guest's barrier, less that atom's on the same hop and less the binding. An element's reference is its crystal, relaxed in each functional: body-centred cubic W; hexagonal close-packed Ru; hexagonal close-packed Ti. A rate is (kT/h) exp(−barrier/kT), with that prefactor assumed, for a guest that is already at the start. It ignores the hop back, and so is no rate of diffusion. Neighbours lie within 0.45 Å of the sum of the two covalent radii. Charges and volumes are Bader's, and are null where the program warned of unstable basins at or beside the guest, and for Be, whose charges proved erratic. Moments are Hirshfeld's, and in a host that is otherwise no magnet a small one on the cell alone may be an artefact. atoms_near lists those within 3.6 Å of the guest, by their x, y and z from it in Å. band is at the one k-point, and gives each image's distance of the guest from its start in Å, and its energy in eV. Of the other bands, an unfinished one was usually stopped as too high, so its top is no saddle, and one to no well ends under 0.05 eV below its top. band's_warnings are the program's own codes. estimated_change_at_a_relaxed_volume_eV comes from the pressures and the bulk modulus, and isn't included in any value.", "lab_check": "This missed its check. In 14 cases in glasses of metals alone, changes between guests in the main method's mean activation over the host's own atom were set against those in measured activation energies of diffusion (Hahn et al., 1987; Dörner and Mehrer, 1991; Sharma et al., 1994; Faupel et al., 2003). They were off by a mean of 0.28 eV, or 99% of their measured size, and 3 of the 6 over 0.3 eV had the right sign. No barrier, binding, substitution energy or vacancy's energy was checked by itself.", "known_errors": "Sites differ, and one guest's barriers in one host scatter by a median 60% of their mean. A missed path leaves a barrier too high. Twice as many bowed paths from another seed moved 48 barriers by a mean of 0.000 eV (0.0% of their mean size). Going from the one k-point to the mesh moved 1309 barriers of voids and vacancies by a mean of 0.05 eV (5% of their mean size), and a 3×3×3 mesh then moved 16 voids' barriers by a mean of 0.02 eV (1% of their mean size). VASP's r²SCAN, on the same structures, differed from 23 barriers by a mean of 0.005 eV (0.5% of their mean size). The test of a top's order left 13 voids' barriers unchanged, 12 of them in metallic glasses. Three more, in trial cells of nitrides, gave no comparison, as the repeat found a lower start. No larger cell was tried.", "the_host": {"cells": "3 periodic cells with no surface, chosen from four or five for a low energy and no strong Bragg peak, though so small a cell can be partly ordered or demixed. Learned potentials quenched them from the melt (NEP89, under 1 GPa, at about 100 K/ps; PET-MAD-S 1.6 at about 100 and 2000 K/ps). The learned PET-MAD-S 1.6 annealed each briefly and kept whichever of 510 or more local disturbances, swaps of unlike atoms among them, lowered it, and r²SCAN relaxed it to about zero stress. Such a glass can still settle further, and a deposited film can be more porous, less pure or crystalline.", "atoms_in_a_cell": {"Ru": 50, "Ti": 50}, "in_r²SCAN_without_spin": {"density_g_cm3": 8.17, "one_cell's_rough_bulk_modulus_GPa": 200, "states_at_the_Fermi_level_per_eV_and_atom": 0.7, "mean_Bader_charges_e": {"Ru": -1.29, "Ti": 1.29}}}, "over_the_hops": {"on_Ru_sites": {"substitution_energy_eV": {"count": 3, "mean": {"r²SCAN": 1.17, "PBEsol": 0.99, "RPBE": 1.01}, "r²SCAN's_range": [0.62, 1.49], "r²SCAN's_standard_error": 0.28, "methods'_agreement_beyond_0.05_eV": {"on_each_member's_sign": {"agree": 3, "disagree": 0}, "on_each_pair's_order": {"agree": 3, "disagree": 0}}}, "binding_to_the_vacancy_eV": {"count": 3, "mean": {"r²SCAN": -0.13, "PBEsol": -0.13, "RPBE": -0.15}, "r²SCAN's_range": [-0.33, 0.04], "r²SCAN's_standard_error": 0.11, "methods'_agreement_beyond_0.05_eV": {"on_each_member's_sign": {"agree": 2, "disagree": 0, "too_close_to_tell": 1}, "on_each_pair's_order": {"agree": 3, "disagree": 0}}}, "barrier_eV": {"count": 3, "mean": {"r²SCAN": 0.69, "PBEsol": 0.62, "RPBE": 0.63}, "r²SCAN's_range": [0.39, 0.94], "r²SCAN's_standard_error": 0.16, "methods'_agreement_beyond_0.05_eV": {"on_each_member's_sign": {"agree": 3, "disagree": 0}, "on_each_pair's_order": {"agree": 3, "disagree": 0}}}, "activation_over_the_host's_own_atom_eV": {"count": 3, "mean": {"r²SCAN": 0.1, "PBEsol": 0.06, "RPBE": 0.11}, "r²SCAN's_range": [-0.35, 0.53], "r²SCAN's_standard_error": 0.25, "methods'_agreement_beyond_0.05_eV": {"on_each_member's_sign": {"agree": 3, "disagree": 0}, "on_each_pair's_order": {"agree": 3, "disagree": 0}}}}, "on_Ti_sites": {"substitution_energy_eV": {"count": 1, "mean": {"r²SCAN": 1.17, "PBEsol": 1.04, "RPBE": 1.0}, "methods'_agreement_beyond_0.05_eV": {"on_each_member's_sign": {"agree": 1, "disagree": 0}}}, "binding_to_the_vacancy_eV": null, "barrier_eV": null, "activation_over_the_host's_own_atom_eV": null}}, "hops": [{"hop": 1, "cell": 1, "between_sites_of": "Ru", "barrier_eV": {"r²SCAN": 0.39, "PBEsol": 0.38, "RPBE": 0.37}, "end_over_start_eV": {"r²SCAN": 0.32, "PBEsol": 0.31, "RPBE": 0.3}, "substitution_energy_eV": {"r²SCAN": 1.39, "PBEsol": 1.2, "RPBE": 1.24}, "binding_to_the_vacancy_eV": {"r²SCAN": 0.04, "PBEsol": 0.0, "RPBE": 0.01}, "activation_over_the_host's_own_atom_eV": {"r²SCAN": -0.35, "PBEsol": -0.35, "RPBE": -0.31}, "barrier_of_the_host's_own_atom_eV": {"r²SCAN": 0.7, "RPBE": 0.68}, "vacancy's_formation_energy_with_no_guest_eV": {"r²SCAN": 1.43, "PBEsol": 1.34, "RPBE": 1.22}, "log10_of_the_hop's_rate_per_s": {"100 °C": {"r²SCAN": 7.6, "PBEsol": 7.8, "RPBE": 7.9, "spread": 0.3}, "400 °C": {"r²SCAN": 10.2, "PBEsol": 10.3, "RPBE": 10.4, "spread": 0.2}}, "in_r²SCAN": {"with_no_vacancy": {"distance_from_the_site_Å": 0.2, "neighbours": {"Ru": {"count": 5, "shortest_Å": 2.5, "mean_Å": 2.95}, "Ti": {"count": 8, "shortest_Å": 2.59, "mean_Å": 2.83}}, "charge_e": -0.98, "volume_Å³": 22.1, "moment_μB": 0.0}, "at_the_start": {"neighbours": {"Ru": {"count": 2, "shortest_Å": 2.53, "mean_Å": 2.6}, "Ti": {"count": 9, "shortest_Å": 2.64, "mean_Å": 2.88}}, "charge_e": -1.4, "volume_Å³": 25.3, "moment_μB": 0.0, "atoms_near": "Ru 1.59 -1.92 -0.42; Ti -2.35 -1.04 -0.61; Ru 2.52 0.62 0.56; Ti -1.71 -0.38 2.13; Ti 0.48 1.67 2.20; Ti -0.73 1.36 -2.39; Ti -0.17 -1.64 -2.32; Ti 2.16 0.20 -1.98; Ti -2.22 1.87 0.62; Ti 0.62 2.90 -0.29; Ti -0.54 -3.01 0.52"}, "at_the_top": {"neighbours": {"Ru": {"count": 5, "shortest_Å": 2.43, "mean_Å": 2.81}, "Ti": {"count": 8, "shortest_Å": 2.67, "mean_Å": 3.07}}, "charge_e": -0.55, "volume_Å³": 22.8, "moment_μB": 0.0, "atoms_near": "Ru 1.32 -1.37 -1.51; Ru 2.21 1.34 -0.43; Ti -2.31 0.55 1.22; Ti 0.06 2.40 1.30; Ru 0.83 -2.12 1.60; Ti -0.88 -2.61 -0.63; Ti -2.52 -0.21 -1.56; Ru 1.99 0.43 2.19; Ti 2.92 -1.10 0.58; Ti -0.25 -0.36 3.20; Ru -1.98 -1.75 1.89; Ti -0.47 -1.03 -3.30; Ti 1.78 0.85 -2.91"}, "moving_most_across_the_top": "Ti, 3.5 Å from the guest", "at_the_end": {"neighbours": {"Ru": {"count": 5, "shortest_Å": 2.46, "mean_Å": 2.77}, "Ti": {"count": 6, "shortest_Å": 2.61, "mean_Å": 2.82}}, "charge_e": -0.56, "volume_Å³": 21.6, "moment_μB": 0.0}, "jump_Å": 1.62, "neighbours_left_behind": 5, "other_atoms_that_moved_over_1_Å": [], "band": [[0.0, 0.0], [0.2, 0.03], [0.6, 0.29], [1.2, 0.31], [1.3, 0.36], [1.5, 0.33], [1.6, 0.29]], "moved_with_spin": false, "rise_in_the_cell's_pressure_from_start_to_top_GPa": 0.3, "estimated_change_at_a_relaxed_volume_eV": {"barrier": 0.01}}}, {"hop": 2, "cell": 1, "between_sites_of": "Ru", "barrier_eV": {"r²SCAN": 0.94, "PBEsol": 0.89, "RPBE": 0.87}, "end_over_start_eV": {"r²SCAN": 0.37, "PBEsol": 0.42, "RPBE": 0.37}, "substitution_energy_eV": {"r²SCAN": 1.49, "PBEsol": 1.3, "RPBE": 1.32}, "binding_to_the_vacancy_eV": {"r²SCAN": -0.33, "PBEsol": -0.26, "RPBE": -0.31}, "activation_over_the_host's_own_atom_eV": {"r²SCAN": 0.53, "PBEsol": 0.46, "RPBE": 0.52}, "barrier_of_the_host's_own_atom_eV": {"r²SCAN": 0.74, "PBEsol": 0.69, "RPBE": 0.67}, "vacancy's_formation_energy_with_no_guest_eV": {"r²SCAN": 1.45, "PBEsol": 1.38, "RPBE": 1.3}, "log10_of_the_hop's_rate_per_s": {"100 °C": {"r²SCAN": 0.2, "PBEsol": 0.9, "RPBE": 1.1, "spread": 0.9}, "400 °C": {"r²SCAN": 6.1, "PBEsol": 6.5, "RPBE": 6.6, "spread": 0.5}}, "in_r²SCAN": {"with_no_vacancy": {"distance_from_the_site_Å": 0.1, "neighbours": {"Ru": {"count": 5, "shortest_Å": 2.56, "mean_Å": 2.92}, "Ti": {"count": 7, "shortest_Å": 2.65, "mean_Å": 2.72}}, "charge_e": -0.86, "volume_Å³": 21.2, "moment_μB": 0.0}, "at_the_start": {"neighbours": {"Ru": {"count": 4, "shortest_Å": 2.76, "mean_Å": 3.12}, "Ti": {"count": 8, "shortest_Å": 2.62, "mean_Å": 2.77}}, "charge_e": -1.43, "volume_Å³": 25.1, "moment_μB": 0.0, "atoms_near": "Ti -1.23 2.18 0.76; Ti -2.25 -0.63 1.20; Ti 2.60 0.39 0.30; Ti 0.70 -1.69 1.93; Ti 0.80 1.67 -1.90; Ti 0.55 -2.42 -1.08; Ru -0.56 -0.54 -2.65; Ti -2.39 0.30 -1.47; Ru -2.02 -2.21 -0.78; Ru 2.15 -0.73 -2.31; Ru 1.91 2.76 0.19; Ti -0.63 0.77 3.27"}, "at_the_top": {"neighbours": {"Ru": {"count": 2, "shortest_Å": 2.78, "mean_Å": 3.14}, "Ti": {"count": 8, "shortest_Å": 2.45, "mean_Å": 2.78}}, "charge_e": -1.66, "volume_Å³": 26.9, "moment_μB": 0.0, "atoms_near": "Ti -1.76 1.69 -0.24; Ti 2.30 -0.41 -0.99; Ti 0.41 -2.41 0.95; Ti -1.14 0.29 2.37; Ru 1.59 2.12 -0.86; Ti -2.51 -1.23 0.09; Ti 0.45 2.52 1.43; Ti 0.29 0.88 -2.79; Ti -0.03 -2.64 -1.97; Ru 3.08 1.00 1.30"}, "moving_most_across_the_top": "the guest", "at_the_end": {"neighbours": {"Ru": {"count": 4, "shortest_Å": 2.88, "mean_Å": 3.13}, "Ti": {"count": 8, "shortest_Å": 2.48, "mean_Å": 2.78}}, "charge_e": -1.39, "volume_Å³": 25.5, "moment_μB": 0.0}, "jump_Å": 2.04, "neighbours_left_behind": 6, "other_atoms_that_moved_over_1_Å": [], "band": [[0.0, 0.0], [0.3, 0.19], [0.9, 0.67], [1.3], [1.7, 0.62], [1.9, 0.4], [2.0, 0.34]], "moved_with_spin": false, "rise_in_the_cell's_pressure_from_start_to_top_GPa": 0.01, "estimated_change_at_a_relaxed_volume_eV": {"barrier": 0.0}}}, {"hop": 3, "cell": 2, "between_sites_of": "Ru", "barrier_eV": {"r²SCAN": 0.75, "PBEsol": 0.6, "RPBE": 0.63}, "end_over_start_eV": {"r²SCAN": -0.3, "PBEsol": -0.28, "RPBE": -0.25}, "substitution_energy_eV": {"r²SCAN": 0.62, "PBEsol": 0.45, "RPBE": 0.47}, "binding_to_the_vacancy_eV": {"r²SCAN": -0.11, "PBEsol": -0.13, "RPBE": -0.15}, "activation_over_the_host's_own_atom_eV": {"PBEsol": 0.08, "RPBE": 0.13}, "vacancy's_formation_energy_with_no_guest_eV": {"PBEsol": 1.84, "RPBE": 1.68}, "log10_of_the_hop's_rate_per_s": {"100 °C": {"r²SCAN": 2.8, "PBEsol": 4.7, "RPBE": 4.3, "spread": 1.9}, "400 °C": {"r²SCAN": 7.6, "PBEsol": 8.6, "RPBE": 8.4, "spread": 1.0}}, "in_r²SCAN": {"with_no_vacancy": {"distance_from_the_site_Å": 0.3, "neighbours": {"Ru": {"count": 8, "shortest_Å": 2.5, "mean_Å": 2.72}, "Ti": {"count": 5, "shortest_Å": 2.75, "mean_Å": 2.92}}, "charge_e": 0.25, "volume_Å³": 16.2, "moment_μB": 0.0}, "at_the_start": {"neighbours": {"Ru": {"count": 7, "shortest_Å": 2.47, "mean_Å": 2.73}, "Ti": {"count": 5, "shortest_Å": 2.74, "mean_Å": 2.93}}, "charge_e": 0.19, "volume_Å³": 17.4, "moment_μB": 0.0, "cell's_moment_μB": 1.0, "atoms_near": "Ru -2.33 -0.80 0.24; Ru 0.58 1.55 -1.98; Ru -0.39 -2.62 0.15; Ru 2.57 0.83 0.20; Ru -1.27 1.24 2.07; Ti 1.10 0.27 2.50; Ti -1.58 0.06 -2.24; Ti 0.70 2.67 0.37; Ti 2.01 -2.04 -0.09; Ru 0.68 -1.46 -2.39; Ru -1.15 -1.43 2.52; Ti 2.68 -0.04 -2.24"}, "at_the_top": {"neighbours": {"Ru": {"count": 6, "shortest_Å": 2.46, "mean_Å": 2.91}, "Ti": {"count": 6, "shortest_Å": 2.56, "mean_Å": 2.9}}, "charge_e": -0.22, "volume_Å³": 20.6, "moment_μB": 0.0, "atoms_near": "Ru -1.39 -2.02 0.08; Ru -1.15 -0.08 2.29; Ti 2.05 1.53 0.05; Ru 1.46 0.17 -2.22; Ti -0.49 -1.44 -2.36; Ti -2.82 -0.10 -0.35; Ti 1.80 -0.84 2.19; Ru 0.85 1.85 2.28; Ti -1.74 2.15 1.38; Ti -1.46 1.48 -2.37; Ru 0.02 -2.59 2.12; Ru 0.55 2.83 -1.80"}, "moving_most_across_the_top": "the guest", "at_the_end": {"neighbours": {"Ru": {"count": 6, "shortest_Å": 2.54, "mean_Å": 2.83}, "Ti": {"count": 7, "shortest_Å": 2.55, "mean_Å": 2.9}}, "charge_e": -0.33, "volume_Å³": 19.6, "moment_μB": 0.0}, "jump_Å": 2.36, "neighbours_left_behind": 6, "other_atoms_that_moved_over_1_Å": [], "band": [[0.0, 0.0], [0.1, 0.06], [0.2, 0.09], [0.3, 0.29], [0.8, 0.4], [1.2, 0.51], [1.6], [2.1, 0.19], [2.4, -0.24], [2.4, -0.36]], "moved_with_spin": false, "rise_in_the_cell's_pressure_from_start_to_top_GPa": -0.23, "estimated_change_at_a_relaxed_volume_eV": {"barrier": 0.0}}}, {"hop": 4, "cell": 3, "between_sites_of": "Ti", "no_barrier": "Beside this guest, a host atom (Ru) moved into the vacancy, so the guest doesn't make this hop.", "no_binding": "The vacancy didn't stay open beside this guest.", "substitution_energy_eV": {"r²SCAN": 1.17, "PBEsol": 1.04, "RPBE": 1.0}, "vacancy's_formation_energy_with_no_guest_eV": {"r²SCAN": 2.28, "PBEsol": 2.26, "RPBE": 2.06}, "in_r²SCAN": {"with_no_vacancy": {"distance_from_the_site_Å": 0.1, "neighbours": {"Ru": {"count": 7, "shortest_Å": 2.5, "mean_Å": 2.64}, "Ti": {"count": 6, "shortest_Å": 2.72, "mean_Å": 3.04}}, "charge_e": 0.37, "volume_Å³": 15.8, "moment_μB": 0.0}, "at_the_start": {"neighbours": {"Ru": {"count": 8, "shortest_Å": 2.48, "mean_Å": 2.66}, "Ti": {"count": 5, "shortest_Å": 2.85, "mean_Å": 3.08}}, "charge_e": 0.58, "volume_Å³": 14.8, "moment_μB": 0.0, "atoms_near": "Ru 2.38 -0.66 0.24; Ru -1.36 -1.21 1.71; Ru -0.87 2.19 -0.89; Ru 1.43 1.93 0.85; Ru -0.74 -0.28 -2.50; Ru 0.31 -2.58 -0.55; Ru 1.68 1.27 -1.82; Ti -2.15 -1.70 -0.78; Ti 1.07 0.34 2.72; Ti -2.92 0.99 0.51; Ru -1.19 1.52 2.49; Ti 1.03 -2.27 2.00; Ti 1.88 -1.06 -2.46"}}}], "run_times": ["r²SCAN relaxations and elastic bands in our DFT code, for a hop into a vacancy, 4 runs (99 atoms): 27 to 46 s each on one H200.", "searches for lower electronic states, and single points in r²SCAN, PBEsol and RPBE, in our DFT code, 6 runs (99 to 100 atoms): 41 to 124 s each on one H200.", "a search for paths on the learned potential PET-MAD-S 1.6, 4 runs (99 atoms): 422 to 712 s each on 4 vCPUs (AMD EPYC, Intel Xeon).", "r²SCAN relaxations and elastic bands in our DFT code, for a hop into a vacancy, 4 runs (99 atoms): 31 to 60 s each on one H100.", "searches for lower electronic states, and single points in r²SCAN, PBEsol and RPBE, in our DFT code, 9 runs (99 to 100 atoms): 41 to 121 s each on one H100.", "r²SCAN relaxations in our DFT code, of a guest on the host's site, 4 runs (100 atoms): 236 to 426 s each on 8 vCPUs (AMD EPYC, Intel Xeon).", "r²SCAN relaxation of an element's crystal in our DFT code, 3 runs (1 to 2 atoms): 9 to 12 s each on 8 vCPUs (AMD EPYC).", "PBEsol relaxation of an element's crystal in our DFT code, 3 runs (1 to 2 atoms): 7 to 9 s each on 8 vCPUs (AMD EPYC).", "RPBE relaxation of an element's crystal in our DFT code, 3 runs (1 to 2 atoms): 8 s each on 8 vCPUs (AMD EPYC)."]}